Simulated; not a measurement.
{"formula": "ZrTaSe4", "space_group": "C2/m", "property": "orbital make-up of the electronic states", "method": {"name": "r²SCAN+rVV10, with Löwdin's projections of the states", "program": "our DFT code", "known_error": "In our tests on 61 crystals, our DFT code and VASP agreed within 0.05 eV on a centre and 1 point on a share nine times in ten, but another choice of orbitals often changes a share by 10 to 60% of itself, and typically moves a centre by 0.1 eV, or by 0.3 for an early metal's d and 0.7 for a metal's p."}, "notes": ["Our DFT code projects the states on free atoms' orbitals, made orthogonal by Löwdin's method, and our own script averages over energy, so counts and shares are approximate.", "A shell's centre is the mean energy of the middle 80% of its filled states, over all its element's atoms, and its marks are the means around their 10% and 90% points. Its count includes its share of the bonds, so a formally empty shell has one too.", "Energies are from the Fermi level, and states are counted down to −17 eV. A shell may have gaps between its marks, so its centre is a mean and needn't be a level. Weight in a distant band can pull a mark far out, and the centre too.", "Densities of states are of both spins, and are converged to about 5%, except beside narrow peaks and in dips. Those at the Fermi level are averaged over about 0.1 eV, so beside a steep edge they take in its tail.", "The rest of the states lies in shells that aren't named, such as most elements' outer s, or in no orbital, as between the atoms. Most metals' empty p shells aren't projected on, so their neighbours' counts and shares take in part of that weight.", "These states are calculated without spin–orbit coupling, which would split Se 4p and Ta 5d."], "structure": {"cell": {"a": 14.01, "b": 3.617, "c": 6.3, "beta": 117.11}, "sites": [["Zr", "2a", 0, 0, 0], ["Ta", "2d", 0, 0.5, 0.5], ["Se", "4i", 0.1282, 0, 0.4715], ["Se", "4i", 0.3702, 0, 0.046]], "relaxed_in": "r²SCAN+rVV10", "starting_structure": "a calculated one from the Alexandria database"}, "values": {"filled_shells": {"Zr 4d": {"electrons_per_atom": 2.8, "centre_eV": null, "lower_mark_eV": null, "upper_mark_eV": -1.2}, "Ta 5d": {"electrons_per_atom": 3.7, "centre_eV": null, "lower_mark_eV": null, "upper_mark_eV": -0.7}, "Se 4p": {"electrons_per_atom": 4.4, "centre_eV": -3.51, "lower_mark_eV": -5.3, "upper_mark_eV": -1.8}}, "states_at_the_fermi_level_per_eV_per_atom": 0.35, "mean_states_per_eV_per_atom_in_ranges_from_the_fermi_level": {"−1.5 to 0 eV": 0.21, "−0.3 to 0 eV": 0.34, "0 to 0.3 eV": 0.43, "0 to 1.5 eV": 0.54}, "shares_at_the_fermi_level_percent": {"Ta 5d": 46, "Zr 4d": 25, "Se 4p": 24, "the rest": 5}, "states_at_the_fermi_level_per_eV_per_atom_of_its_element": {"Zr 4d": 0.52, "Ta 5d": 0.97, "Se 4p": 0.13}}, "ground_state": {"method": "r²SCAN+rVV10", "program": "our DFT code", "energy_above_hull_meV_per_atom": 39, "magnetic_order": "none"}, "notes_on_the_results": {"notes": ["Part of Zr 4d lies far down, among the s bands, which pull its lower mark down to −9.8 eV, and can pull its centre too, which comes out at −3.69 eV, so neither is given as a value.", "Part of Ta 5d lies far down, among the s bands, which pull its lower mark down to −9.2 eV, and can pull its centre too, which comes out at −3.73 eV, so neither is given as a value.", "Within 1.5 eV of the Fermi level the density of states, per eV and atom and averaged over about 0.1 eV, is highest (0.81) at +0.55 eV. It stays above half of that from +0.12 to +0.78 eV. Within 1.5 eV of the Fermi level it is lowest (0.065) at −0.70 eV."]}, "run_times": {"this_property": ["Our DFT code, r²SCAN+rVV10 single point with density of states (6 atoms, 700 k-points, 4,332-point k-mesh for the density of states): 42 s on 16 vCPUs (AMD EPYC)."]}}